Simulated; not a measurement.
{"formula": "Mn(H2PO4)2·2H2O", "space_group": "P2_1/c", "property": "surface energy and band edges", "of": {"face": "(1 0 0)", "termination": "half a plane of O, with H at 0.26 Å beneath it as cut"}, "method": {"name": "r²SCAN+U+rVV10 (U = 1.7 eV on Mn) on a slab, with HSE06 for the band edges that are marked so", "program": "dft", "known_error": "Magnets with a gap are untested, and on ten faces of other crystals ionisation energies were on average 0.8 eV too low in r²SCAN and 0.4 eV off in HSE06, and up to 1.7 and 1.1 too low. No slab in those tests had a U."}, "notes": ["The slab was started in the crystal's magnetic order, and no other was tried at the face.", "Layers, chains or molecules can stay where the learned potential left them, with forces under the limit, so the outer atoms' moves are unsure.", "The moments are sizes, for each element's outermost atoms, however deep those lie. Each is within a sphere whose radius is about 0.4 of its atom's shortest bond, so a change in that bond at the face changes the value by that alone.", "The cut leaves half of one plane on each side, and a face that ends in a whole plane can have very different values.", "The cut breaks 4.5 Mn–O (2.21 Å) bonds per nm², for the two new faces together.", "With a U, the d or f electrons at a face may have several states, and no other was sought.", "The slab is bare and stoichiometric. A learned potential (PET-OMat) chose its cut and starting positions, from which r²SCAN+U+rVV10 relaxed it, with its middle held. A reconstruction may have been missed.", "The remaining notes are on the crystal's structure and ground state.", "In our tests on oxides of divalent Mn or Ni, the gap in r²SCAN with a U was mostly too narrow, by up to 1.8 eV.", "r²SCAN+U+rVV10 can choose the wrong magnetic order, or give one to a crystal that really has none."], "structure": {"cell": {"a": 5.261, "b": 10.183, "c": 8.67, "beta": 124.43}, "sites": [["Mn", "2a", 0, 0, 0], ["H", "4e", 0.1205, 0.2235, 0.5096], ["H", "4e", 0.4485, 0.609, 0.0945], ["H", "4e", 0.3962, 0.0458, 0.7194], ["H", "4e", 0.3849, 0.5772, 0.3223], ["P", "4e", 0.0959, 0.7157, 0.8383], ["O", "4e", 0.0232, 0.169, 0.8571], ["O", "4e", 0.1394, 0.17, 0.614], ["O", "4e", 0.1371, 0.6368, 0.3637], ["O", "4e", 0.4076, 0.6424, 0.9741], ["O", "4e", 0.4917, 0.0363, 0.2198]], "relaxed_in": "r²SCAN+U+rVV10 (U = 1.7 eV on Mn)", "starting_structure": "a measured one from the Crystallography Open Database", "slab": {"atoms": 210, "thickness_A": 21.7, "surface_cell": {"a": 8.67, "b": 10.18, "gamma": 90.0}}}, "values": {"surface_energy_J_per_m2": 0.37, "ionisation_energy_eV": 7.14, "electron_affinity_eV": 2.57, "ionisation_energy_hse06_eV": 7.89, "electron_affinity_hse06_eV": 2.1, "gap_at_face_eV": 4.57, "tensile_surface_stress_averaged_over_directions_N_per_m": 0.8, "outer_atoms_move_out_from_slab_middle_A": {"O": 0.14}, "moment_within_spheres_of_topmost_atoms_μB": {"Mn": 4.24}, "their_moment_within_spheres_in_the_crystal_μB": {"Mn": 4.29}}, "ground_state": {"method": "r²SCAN+U+rVV10", "program": "dft", "energy_above_hull_meV_per_atom": 0, "magnetic_order": "antiferromagnetic"}, "notes_on_the_results": {"notes": ["Another cut of this face gives 0.36 J/m²."]}, "run_times": {"this_property": ["The learned potential PET-OMat, first guess at the structure, which DFT may not use (42 atoms): 14 s on 4 vCPUs (AMD EPYC).", "The learned potential PET-OMat, screening and relaxations of candidate slabs, 5 runs: from 8 s (at most 96 atoms) to 29 min (at most 200 atoms, 10 faces) on 16 vCPUs (AMD EPYC), summing to 55 min.", "r²SCAN+U+rVV10 relaxation in a fixed cell, 8 runs (spin-polarised, cell with vacuum): from 1.8 min (126 atoms, 4 k-points, 9 steps) to 4.5 min (210 atoms, 6 k-points, 9 steps) on 16 vCPUs (AMD EPYC), summing to 23 min.", "r²SCAN+U+rVV10 single point, 15 runs (spin-polarised): from 13 s (42 atoms, 36 k-points) to 2.2 min (210 atoms, 6 k-points, cell with vacuum) on 16 vCPUs (AMD EPYC), summing to 15 min.", "r²SCAN+U+rVV10 single point with band energies, 6 runs (spin-polarised): from 8 s (42 atoms, 12 k-points, bands at 1 k-point) to 5.2 min (210 atoms, 6 k-points, bands at 17 k-points, cell with vacuum) on 16 vCPUs (AMD EPYC), summing to 17 min.", "HSE06 single point with band energies (42 atoms, 12 k-points, bands at 2 k-points, spin-polarised): 81 s on 16 vCPUs (AMD EPYC).", "HSE06 single point, 4 runs (spin-polarised, cell with vacuum): from 2.1 min (84 atoms, 3 k-points) to 5.0 min (126 atoms, 4 k-points) on 16 vCPUs (AMD EPYC), summing to 16 min.", "Together these used 34 vCPU-hours.", "These runs were for 4 cuts of its faces together."]}}